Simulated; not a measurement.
{"formula": "SrIrAgGe", "space_group": "P4/nmm", "property": "optical response and colour of a metal", "method": {"name": "r²SCAN", "program": "dft", "known_error": "In our tests on 21 metals, its reflectance near 633 nm missed the measured one by 4 percentage points in the median, but by 19 to 28 in copper, TiN and AuAl₂, and in an earlier test by 38 in VN."}, "notes": ["The spectrum is that of independent particles, without local fields or spin–orbit coupling. The free electrons' damping isn't calculated, but taken as 0.1 eV. The transitions between bands are smeared by 0.1 eV, and their lifetimes, which would smooth peaks and dips, are left out.", "A reflectance is a flat surface's at normal incidence, and the colour is that of its mirror reflection in daylight. They and ε are means over polarisations. The film is free-standing and has that mean ε, and the sunlight is AM1.5G. The sphere is far smaller than the wavelength, and a value for a range is a mean over photon energy. The dip is the lowest clear local minimum from 390 to 750 nm, and its place is only rough.", "r²SCAN puts the filled d bands of Ag too high, so any transitions from them begin too low, in a true metal by some tenths of an eV.", "The lowest plasmon is taken as the first energy at which ε₁ rises through zero with an ε₂ under 2, or under 5 if that zero is sharp. The strongest peak of energy loss can lie far higher. Over 8 eV ε₁ often grazes zero, so the plasmon can be many eV wide, and another zero could have counted. Its energy hasn't been tested against measurement."], "structure": {"origin_choice": 2, "cell": {"a": 4.109, "c": 10.858}, "sites": [["Sr", "2c", 0.25, 0.25, 0.2535], ["Ir", "2a", 0.75, 0.25, 0], ["Ag", "2b", 0.75, 0.25, 0.5], ["Ge", "2c", 0.25, 0.25, 0.8762]], "relaxed_in": "r²SCAN", "starting_structure": "a calculated one from the Alexandria database"}, "values": {"unscreened_plasma_energy_of_free_electrons_eV": 4.13, "least_unscreened_plasma_energy_over_polarisations_eV": 3.01, "polarisation_of_plasmon_and_onset": "across c", "lowest_plasmon_eV": 12.51, "interband_onset_eV": null, "reflectance_percent": {"450 nm": 42, "550 nm": 46, "633 nm": 54, "650 nm": 56}, "permittivity_at_633_nm": {"ε1": -4.4, "ε2": 14}, "dip_in_reflectance": {"wavelength_nm": 490, "reflectance_percent": 38}, "interband_ε2": {"0.5 eV": 20, "0.75 eV": 23, "1 eV": 12, "1.25 eV": 10, "1.5 eV": 16, "2 eV": 13, "3 eV": 6.5, "5 eV": 4.6}, "plasmonic_quality_−ε1/ε2_at_633_nm": 0.31, "colour_CIELAB": {"L*": 74, "a*": 7, "b*": 6, "C*": 9}, "sunlight_absorbed_by_an_opaque_piece_percent": 50, "daylight_through_a_10_nm_film_percent": 39, "width_of_hyperbolic_range_eV": 0.0, "absorption_of_a_small_sphere_in_water_um2_per_um3": {"400 to 700 nm": 23, "700 to 1350 nm": 7.6}, "mean_interband_ε2_from_800_to_2500_nm": 16}, "ground_state": {"method": "r²SCAN", "program": "dft", "energy_above_hull_meV_per_atom": 87, "magnetic_order": "none"}, "notes_on_the_results": {"notes": ["The free electrons' plasma energy is 4.13 eV (4.6 across c and 3.0 along c). The plasmon is given for light polarised across c, where the crystal conducts best. That polarisation's ε₁ first rises through zero at 1.22 eV, but with an ε₂ of 9.7 that is too damped to count as a plasmon. The lowest zero that is sharp, or has little loss, is the plasmon at 12.51 eV.", "Up to 8 eV, the mean ε₂ of the transitions between bands has local peaks of 20 at 1.7 eV and 6.0 at 6.0 eV. For light polarised across c, the ε₂ of the transitions between bands is already over 1 at 0.3 eV, the lowest energy that is looked at, so no onset is given. A clear window, in which it stays under 1 just above the plasmon, is looked for only where the plasmon lies under 5 eV.", "At 633 nm, by axis, ε is −5.6 + 16i across c and −1.9 + 10i along c. Depending on the polarisation, it reflects 58% across c and 47% along c, a contrast of 11 points.", "Between 0.5 and 5 eV, a small sphere of it in water absorbs with its most prominent peak at 4.77 eV, where its cross-section for each volume is 78 μm² per μm³ and ε is −1.7 + 4.4i for the polarisation that absorbs most. The sphere's plasmon needs ε₁ near −3.5 and a small ε₂.", "From 3.58 eV to 5.41 eV, ε₁ is negative for one polarisation and positive for another, and that is the widest of several such stretches. But to count as hyperbolic it has to be larger in size than ε₂ in both, and no such range is 0.05 eV wide. Within that stretch it comes nearest at 4.72 eV, where ε is −2.0 + 4.8i across c and 3.3 + 5.1i along c."]}, "run_times": {"this_property": ["r²SCAN single point with independent-particle optics (8 atoms, 324 k-points, 162-point k-mesh for the optics, 134 bands, k·p interpolation between the k-points): 67 s on 4 vCPUs (AMD EPYC)."]}}